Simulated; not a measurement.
{"material": "amorphous SiO₂/largely crystalline HfO₂ with an oxide layer of 75% Cs and 25% Ga", "family": "dipole layers between amorphous silica and largely crystalline hafnia", "design": {"dopant": "Ga", "codopant": "Cs", "share": 75}, "added_cations_1e14_per_cm2": {"Cs": 5.44, "Ga": 1.81}, "method": "Learned potentials made this structure. NEP89 quenched the two films, and PET-MAD relaxed them, and then, with every mass set to 25 u, melted the middle of the stack at 5000 K, held it at 3200 K for 4.5 ps, cooled it to 1400 K in 9 ps and then to 100 K, and relaxed it. r²SCAN at 500 eV (PAW, Γ point, dipole correction) then relaxed it for up to 12 steps, towards 0.12 eV/Å. Atoms tagged 0 stayed where the potentials put them, and those tagged 2 moved as one body. The undoped stacks' and crystalline oxides' values were calculated beforehand in the DFT code, with the same PAW files. A threshold shift is the vacuum step of a blank, which is the same stack with a layer of HfO₂, less this stack's.", "check_against_measurements": "This method missed its check: for six elements, differences between mean shifts were 0.32 V off, where 0.25 was allowed and predicting no change gives 0.44. That supports a large change's direction, and not its size. The other quantities are unchecked. No measured shift was compared for Cs. No measured shift was compared for Ga.", "limits": "There is no silicon channel, gate metal or fixed charge, and the layer was put at the interface by hand. The potentials have no explicit long-range electrostatics. PET-MAD's energies favour large dipoles more than r²SCAN's do, so it probably exaggerates differences between layers. The slab's free faces can set its gap. The melt's height is fixed by an assumed volume for each oxide, which the added thickness mostly repeats.", "note": "This is one small glass. Its step scatters from glass to glass by 0.6 to 1.2 V, depending on the layer, so only the mean of many is a prediction. A state's shares are as the DFT code divides it among the atoms, and another division would give other shares.", "zero_of_the_shifts": "The blank only adds HfO₂ to HfO₂, which should shift nothing, yet its vacuum step lies 0.26 ± 0.05 V from that of the stack with no layer, for an unknown cause. So the zero of these shifts is unsure by about that much, and those from the blank were mostly more negative than the measured ones.", "threshold_shift_of_all_cells_V": {"mean": -1.679, "standard_error": 0.126, "cells": 123, "mean_from_the_stack_with_no_layer": -1.419}, "r2SCAN": {"vacuum_step_hafnia_less_silica_eV": 1.459, "slab_gap_eV": 2.615, "highest_filled_state_shares": {"O": 0.95, "Si": 0.0, "Hf": 0.05, "Cs": 0.0, "Ga": 0.0}, "lowest_empty_state_shares": {"O": 0.65, "Si": 0.33, "Hf": 0.0, "Cs": 0.02, "Ga": 0.0}, "threshold_shift_V": -3.067, "largest_force_left_eV_per_angstrom": 0.149, "dopants": {"Cs": {"effective_coordination_number": 6.23, "oxygen_bond_angstrom": 3.149, "share_of_its_oxygens_on_Si": 0.48, "share_of_its_oxygens_on_Hf": 0.48}, "Ga": {"effective_coordination_number": 3.97, "oxygen_bond_angstrom": 1.848, "share_of_its_oxygens_on_Si": 0.0, "share_of_its_oxygens_on_Hf": 0.86}}, "Si_O_Si_bridges": 47, "oxygens_on_one_Si": 2, "O_O_bonds": 0}, "structure_from_the_learned_potentials": {"cell_angstrom": [10.5, 10.5, 30.0], "elements": "O O O Si O Si O Si O O O Si Si O Si O Si O O Si O O O Si Si O O O Si Si O Si O Si O Si O Si O Si O O Si O Si O O O O Si O O O O O O O O O O Si O Si O Si O O O O O Si O Hf Hf O Hf O O O O O O Hf O Hf Hf O Hf O Hf O O O O O Hf Hf Hf O O Hf O Hf O O O O Hf Hf O O O Hf O O O Hf O O Hf O O O Hf O O O O O O Hf O Hf O O O Hf O O Hf O O Hf O Cs Ga O Cs Cs Cs O Cs Ga O O O Cs O", "tags": "11101001101000111110100100000011100101010110010010110101001111001000111022211212212212111122111211121212112121212212112221222121211121221212122111111111111111", "positions_angstrom": [[2.577, 5.703, 9.945], [4.411, 0.787, 9.863], [2.959, 9.958, 12.651], [3.048, 6.274, 8.513], [5.73, 6.12, 10.076], [3.704, 4.766, 6.048], [3.866, 1.414, 7.558], [4.419, 0.246, 12.936], [0.407, 9.01, 12.166], [5.513, 8.206, 5.433], [6.595, 4.926, 12.146], [8.765, 9.824, 6.366], [5.03, 0.634, 8.375], [2.208, 0.648, 5.609], [2.002, 9.116, 11.66], [4.084, 1.723, 12.211], [5.653, 7.369, 9.036], [8.178, 8.876, 11.67], [8.543, 1.564, 9.863], [8.962, 6.721, 6.557], [4.067, 5.636, 12.149], [8.94, 5.704, 7.837], [10.147, 10.12, 5.521], [2.55, 6.01, 11.557], [7.987, 1.631, 8.352], [7.657, 6.452, 5.586], [0.04, 3.918, 8.994], [5.44, 9.821, 7.484], [5.764, 9.775, 5.876], [8.961, 4.293, 8.633], [5.691, 10.062, 12.077], [6.53, 8.831, 11.488], [0.832, 1.426, 9.059], [3.611, 1.467, 5.958], [2.461, 5.691, 5.445], [5.537, 6.07, 11.69], [8.666, 0.412, 7.556], [9.096, 1.945, 11.32], [1.766, 6.825, 7.692], [0.85, 10.308, 9.137], [6.324, 6.992, 7.63], [7.947, 4.325, 9.928], [4.106, 2.19, 10.664], [6.371, 1.542, 8.425], [6.106, 6.777, 6.025], [9.371, 0.594, 12.158], [8.414, 3.063, 7.703], [5.112, 5.533, 5.622], [1.987, 9.804, 10.183], [1.471, 6.856, 6.083], [6.253, 8.635, 9.881], [9.968, 9.752, 9.848], [4.819, 0.511, 5.281], [1.435, 5.304, 12.39], [8.879, 8.308, 6.962], [5.464, 3.155, 10.542], [3.632, 4.993, 7.668], [3.628, 3.132, 5.635], [2.575, 7.641, 11.622], [0.054, 2.692, 11.249], [9.593, 9.651, 11.427], [6.062, 7.485, 12.288], [1.202, 9.896, 6.028], [1.726, 8.403, 5.548], [6.907, 3.746, 11.069], [1.096, 9.805, 7.632], [4.09, 7.516, 8.711], [7.354, 10.024, 5.549], [7.876, 2.777, 11.993], [2.604, 2.867, 10.281], [0.967, 2.824, 9.864], [10.402, 6.494, 5.815], [4.086, 9.421, 24.285], [9.342, 9.416, 24.297], [5.232, 0.668, 24.719], [3.08, 9.412, 20.574], [4.198, 4.131, 20.778], [0.306, 2.416, 22.9], [9.741, 9.523, 18.99], [5.558, 5.92, 22.9], [5.228, 4.171, 24.714], [4.196, 7.709, 20.77], [4.082, 5.917, 24.284], [8.088, 2.416, 22.714], [5.664, 0.678, 19.531], [1.423, 0.668, 23.182], [7.086, 5.966, 19.041], [0.476, 7.738, 19.236], [9.728, 2.3, 18.968], [8.376, 5.924, 20.579], [0.309, 9.418, 22.902], [8.084, 5.92, 22.713], [1.724, 2.344, 19.049], [9.718, 5.927, 18.967], [1.675, 0.664, 21.072], [1.418, 7.667, 23.178], [5.668, 4.095, 19.277], [3.079, 2.434, 20.565], [6.946, 7.681, 21.007], [2.792, 0.673, 24.657], [0.409, 0.674, 19.502], [10.485, 7.662, 24.712], [3.108, 5.913, 20.572], [5.228, 7.668, 24.715], [4.2, 0.67, 20.918], [6.936, 0.674, 21.098], [8.046, 0.668, 24.675], [5.665, 7.736, 19.289], [4.083, 2.417, 24.287], [4.5, 9.511, 18.995], [2.831, 5.914, 22.695], [0.338, 4.335, 17.134], [1.42, 4.166, 23.18], [2.837, 9.429, 22.697], [1.741, 9.501, 19.037], [5.563, 9.421, 22.905], [8.349, 2.425, 20.567], [5.859, 7.527, 17.218], [2.789, 4.169, 24.653], [9.34, 2.414, 24.297], [0.303, 5.915, 22.896], [9.482, 7.679, 20.721], [8.043, 7.668, 24.67], [6.674, 4.168, 23.196], [10.485, 4.165, 24.714], [6.947, 4.164, 20.983], [2.836, 2.416, 22.696], [9.479, 4.154, 20.698], [2.789, 7.67, 24.647], [9.461, 0.671, 20.921], [8.351, 9.408, 20.579], [0.387, 7.524, 17.159], [9.338, 5.914, 24.296], [6.993, 9.522, 19.085], [8.042, 4.167, 24.67], [8.092, 9.426, 22.714], [0.469, 4.085, 19.218], [10.49, 0.665, 24.717], [1.688, 7.72, 21.005], [6.678, 0.669, 23.199], [4.549, 5.914, 19.09], [5.562, 2.418, 22.906], [6.673, 7.669, 23.197], [1.684, 4.118, 21.004], [8.142, 2.785, 16.323], [6.806, 5.968, 17.12], [4.703, 0.397, 14.452], [1.889, 2.878, 13.781], [3.174, 5.54, 16.56], [8.214, 9.165, 16.413], [7.0, 2.309, 19.067], [3.2, 9.475, 16.355], [9.967, 5.945, 17.06], [1.75, 5.91, 19.104], [8.371, 5.986, 16.143], [4.51, 2.343, 19.005], [9.314, 6.161, 13.144], [5.932, 4.372, 17.231]]}, "structure_after_r2SCAN": {"cell_angstrom": [10.5, 10.5, 30.0], "elements": "O O O Si O Si O Si O O O Si Si O Si O Si O O Si O O O Si Si O O O Si Si O Si O Si O Si O Si O Si O O Si O Si O O O O Si O O O O O O O O O O Si O Si O Si O O O O O Si O Hf Hf O Hf O O O O O O Hf O Hf Hf O Hf O Hf O O O O O Hf Hf Hf O O Hf O Hf O O O O Hf Hf O O O Hf O O O Hf O O Hf O O O Hf O O O O O O Hf O Hf O O O Hf O O Hf O O Hf O Cs Ga O Cs Cs Cs O Cs Ga O O O Cs O", "tags": "11101001101000111110100100000011100101010110010010110101001111001000111022211212212212111122111211121212112121212212112221222121211121221212122111111111111111", "positions_angstrom": [[2.602, 5.676, 9.924], [4.398, 0.784, 9.854], [3.113, 9.776, 12.486], [3.048, 6.274, 8.513], [5.748, 6.143, 10.072], [3.704, 4.766, 6.048], [3.866, 1.414, 7.558], [4.464, 0.186, 12.871], [0.441, 9.183, 12.208], [5.513, 8.206, 5.433], [6.577, 4.941, 12.122], [8.765, 9.824, 6.366], [5.03, 0.634, 8.375], [2.208, 0.648, 5.609], [1.993, 9.027, 11.618], [4.023, 1.663, 12.223], [5.657, 7.38, 9.036], [8.223, 8.855, 11.627], [8.538, 1.553, 9.852], [8.962, 6.721, 6.557], [4.08, 5.752, 12.136], [8.94, 5.704, 7.837], [10.147, 10.12, 5.521], [2.536, 5.858, 11.556], [7.987, 1.631, 8.352], [7.657, 6.452, 5.586], [0.04, 3.918, 8.994], [5.44, 9.821, 7.484], [5.764, 9.775, 5.876], [8.961, 4.293, 8.633], [5.805, 10.136, 12.006], [6.585, 8.858, 11.444], [0.861, 1.409, 9.101], [3.611, 1.467, 5.958], [2.461, 5.691, 5.445], [5.56, 6.116, 11.696], [8.666, 0.412, 7.556], [9.052, 1.964, 11.314], [1.766, 6.825, 7.692], [0.87, 10.293, 9.147], [6.324, 6.992, 7.63], [7.921, 4.325, 9.908], [4.071, 2.175, 10.692], [6.371, 1.542, 8.425], [6.106, 6.777, 6.025], [9.279, 0.619, 12.166], [8.414, 3.063, 7.703], [5.112, 5.533, 5.622], [2.005, 9.655, 10.113], [1.471, 6.856, 6.083], [6.278, 8.656, 9.84], [9.981, 9.773, 9.86], [4.819, 0.511, 5.281], [1.561, 4.912, 12.308], [8.879, 8.308, 6.962], [5.418, 3.155, 10.558], [3.632, 4.993, 7.668], [3.628, 3.132, 5.635], [2.222, 7.462, 11.697], [0.011, 2.682, 11.246], [9.602, 9.697, 11.44], [6.081, 7.543, 12.259], [1.202, 9.896, 6.028], [1.726, 8.403, 5.548], [6.862, 3.76, 11.056], [1.096, 9.805, 7.632], [4.09, 7.516, 8.711], [7.354, 10.024, 5.549], [7.817, 2.776, 11.961], [2.601, 2.857, 10.262], [0.966, 2.827, 9.904], [10.402, 6.494, 5.815], [3.33, 8.899, 23.182], [8.587, 8.894, 23.194], [4.477, 0.146, 23.616], [2.322, 8.891, 19.484], [3.44, 3.597, 19.678], [-0.449, 1.894, 21.797], [8.977, 8.999, 17.879], [4.803, 5.398, 21.796], [4.473, 3.648, 23.611], [3.446, 7.194, 19.692], [3.326, 5.395, 23.181], [7.333, 1.894, 21.611], [4.905, 0.159, 18.43], [0.668, 0.146, 22.079], [6.335, 5.452, 17.939], [-0.282, 7.214, 18.141], [8.969, 1.787, 17.874], [7.618, 5.39, 19.493], [-0.446, 8.896, 21.798], [7.328, 5.397, 21.61], [0.974, 1.809, 17.894], [8.969, 5.372, 17.879], [0.925, 0.148, 19.949], [0.663, 7.144, 22.075], [4.897, 3.565, 18.193], [2.32, 1.901, 19.455], [6.2, 7.152, 19.904], [2.037, 0.15, 23.554], [-0.365, 0.147, 18.405], [9.73, 7.14, 23.609], [2.348, 5.393, 19.482], [4.473, 7.146, 23.612], [3.454, 0.152, 19.81], [6.187, 0.153, 19.981], [7.291, 0.146, 23.572], [4.914, 7.205, 18.23], [3.328, 1.895, 23.183], [3.74, 8.975, 17.91], [2.076, 5.392, 21.592], [-0.357, 3.799, 16.009], [0.664, 3.644, 22.076], [2.082, 8.907, 21.594], [0.984, 8.964, 17.922], [4.808, 8.899, 21.802], [7.59, 1.907, 19.474], [5.073, 6.997, 16.126], [2.033, 3.647, 23.55], [8.585, 1.891, 23.193], [-0.452, 5.393, 21.793], [8.731, 7.152, 19.6], [7.288, 7.146, 23.567], [5.918, 3.646, 22.093], [9.73, 3.643, 23.611], [6.194, 3.654, 19.874], [2.08, 1.894, 21.593], [8.734, 3.626, 19.613], [2.034, 7.148, 23.544], [8.71, 0.148, 19.818], [7.595, 8.887, 19.482], [-0.383, 6.973, 16.024], [8.582, 5.392, 23.192], [6.231, 8.991, 17.992], [7.287, 3.645, 23.567], [7.337, 8.904, 21.611], [-0.283, 3.547, 18.141], [9.734, 0.143, 23.614], [0.931, 7.203, 19.886], [5.922, 0.147, 22.096], [3.795, 5.4, 18.025], [4.807, 1.896, 21.803], [5.918, 7.147, 22.094], [0.928, 3.581, 19.875], [7.154, 2.13, 15.222], [6.043, 5.438, 16.042], [4.734, 0.233, 14.394], [1.43, 2.09, 14.413], [2.518, 5.309, 15.479], [7.351, 8.674, 15.375], [6.228, 1.802, 17.979], [2.52, 8.903, 15.449], [9.202, 5.377, 16.021], [0.998, 5.397, 18.0], [7.617, 5.455, 15.092], [3.733, 1.821, 17.888], [9.496, 6.045, 12.834], [5.127, 3.863, 16.136]]}, "run_times": ["melt and quench of 2 cells with the learned potential PET-MAD, 64 runs (158 atoms): 3,193 to 6,081 s each on 4 vCPUs (AMD EPYC).", "r²SCAN relaxation, 125 runs (158 atoms): 126 to 1,366 s each on 16 vCPUs (AMD EPYC, Intel Xeon).", "HSE06 single point, 4 runs (158 atoms): 643 to 978 s each on 16 vCPUs (AMD EPYC, Intel Xeon)."]}